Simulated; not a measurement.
{"formula": "HfFeRhGa", "space_group": "F-43m", "property": "surface energy and work function", "of": {"face": "(1 1 0)", "termination": "HfFeRhGa, with HfFeRhGa at 2.17 Å beneath it as cut"}, "method": {"name": "r²SCAN on a slab", "program": "dft", "known_error": "In our r²SCAN tests on four faces of Fe and Ni, work functions were 0.25 to 1.0 eV too low, and Fe's mean surface energy matched measurement; other magnets' are untested."}, "notes": ["The slab was started in the crystal's magnetic order, and no other was tried at the face.", "The surface stress is rough: in our test on one face of a metal, it went from 0.8 to 1.9 N/m with the mesh and the thickness.", "The moments are sizes, for each element's outermost atoms, however deep those lie. Each is within a sphere whose radius is about 0.4 of its atom's shortest bond, so a change in that bond at the face changes the value by that alone.", "The cut breaks 15.0 Fe–Rh (3.07 Å), 15.0 Hf–Ga (3.07 Å), 7.5 Fe–Ga (2.66 Å), 7.5 Hf–Fe (2.66 Å), 7.5 Hf–Rh (2.66 Å) and 7.5 Rh–Ga (2.66 Å) bonds per nm², for the two new faces together.", "The slab is bare and stoichiometric. A learned potential (PET-OMat) chose its cut and starting positions, from which r²SCAN relaxed it. A reconstruction may have been missed, and no other thickness was tried.", "The values leave out spin–orbit coupling.", "The remaining notes are on the crystal's structure and ground state.", "r²SCAN puts the magnetic metals Cr, Fe and Co too low in energy beside many of their compounds, so one that has been made can seem unstable, most of all where that element is among its competing phases.", "r²SCAN can give a metal moments that are too large, or that the real one lacks, and can choose the wrong order."], "values": {"surface_energy_J_per_m2": 1.96, "work_function_eV": 4.41, "tensile_surface_stress_averaged_over_directions_N_per_m": 1.8, "outer_atoms_move_out_from_slab_middle_A": {"Hf": 0.03, "Fe": 0.05, "Rh": -0.06, "Ga": 0.05}, "moment_within_spheres_of_topmost_atoms_μB": {"Fe": 2.64}, "their_moment_within_spheres_in_the_crystal_μB": {"Fe": 1.08}}, "structure": {"cell": {"a": 6.139}, "sites": [["Hf", "4a", 0, 0, 0], ["Fe", "4c", 0.25, 0.25, 0.25], ["Rh", "4d", 0.75, 0.75, 0.75], ["Ga", "4b", 0.5, 0.5, 0.5]], "relaxed_in": "r²SCAN", "starting_structure": "a calculated one from the Open Quantum Materials Database", "slab": {"atoms": 40, "thickness_A": 10.9, "surface_cell": {"a": 7.52, "b": 7.52, "gamma": 109.5}}}, "ground_state": {"method": "r²SCAN", "program": "dft", "energy_above_hull_meV_per_atom": 107, "magnetic_order": "antiferromagnetic"}, "run_times": {"this_property": ["The learned potential PET-OMat, first guess at the structure, which DFT may not use (8 atoms): 9 s on 4 vCPUs (AMD EPYC).", "The learned potential PET-OMat, screening and relaxations of candidate slabs, 3 runs (at most 96 atoms): from 27 s (1 face) to 82 s (8 faces) on 16 vCPUs, summing to 2.5 min.", "r²SCAN relaxation in a fixed cell, 5 runs (spin-polarised, cell with vacuum): from 41 s (16 atoms, 81 k-points, 5 steps) to 12 min (32 atoms, 45 k-points, 6 steps) on 16 vCPUs, summing to 19 min.", "r²SCAN single point, 9 runs (spin-polarised): from 50 s (8 atoms, 1,690 k-points) to 8.9 min (32 atoms, 91 k-points, cell with vacuum) on 16 vCPUs, summing to 33 min.", "Together these used 14 vCPU-hours.", "These runs were for 5 cuts of its faces together."]}}